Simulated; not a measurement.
{"film": "amorphous In–Zn oxide (In:Zn = 1:1)", "defect": "an oxygen vacancy", "method": "Plane-wave PAW DFT in VASP 6.6.1, with the potentials In_d, Ga_d_GW, Zn, O and H, at 450 eV, in a periodic amorphous cell of about 72 metal atoms, made self-consistent at the one k-point (¼, ¼, ¼). Each run begins with a rough one in PBEsol, which in a charged cell gives a BRMIX warning, as it starts from neutral atoms. Every run is a single point at a structure that r²SCAN relaxed in our DFT code, in a cell that a learned potential had quenched. A defect's structure is a minimum from a search about one site. It needn't be the lowest there, nor its charge the stable one. The cell has one defect for about 100 O, and a uniform background cancels any charge. Its O are matched to the perfect film's by the least movement, which also names any vacant site, and a distance from the defect is from the nearest of that site and its H. r²SCAN and LAK are meta-GGAs, and HSE06 is a screened hybrid. A shift is a core electron's binding energy, as XPS sees it, less its element's mean in the perfect cell. An initial-state shift has no hole, and is that of the depth of r²SCAN's 1s level, for the metals too. A shift with the hole comes from the cost in total energy of taking an electron from one atom's O 1s, In 3d, Ga 2p or Zn 2p shell and out of the cell, while the valence electrons relax, without spin, and the atoms and the other core electrons are held. That cost less the 1s level's depth is set against its mean over eight O, or two atoms of that metal, drawn at random from the perfect cell, and the difference is added to the initial-state shift. A defect's cell is aligned with the perfect one on the levels of the half of the atoms that lie furthest from the defect. The atoms described are any hydroxyl's O, the nearest metal to any H on metal and, where electrons are trapped, the nearby metal or pair of metals whose spheres gain most s electrons in r²SCAN. Beside an H, those must also match the metals that hold the electrons in our DFT code. If that leaves no O or no metal, the most changed one is added, which is that within 4 Å whose 1s level the defect moves most, up or down. In, Ga and Zn count as bonded to O within 2.65, 2.35 and 2.5 Å, and to H within 2.45, 2.2 and 2.25, and H to O within 1.3.", "film's_making": "The film is modelled by 7 cubic, periodic and stoichiometric cells of 162 atoms, with no surface and no hydrogen of their own. A learned potential cooled each from a melt, at 10 K/ps from 1,900 to 700 K, at no pressure. 5 more of this film's cells were dropped for beginning to crystallise. r²SCAN relaxed the cells to zero pressure, though a cube keeps a shear stress of about 1 GPa, and aged them: it put a vacancy (neutral, and +2) or a proton at each O, or a hydride beside each metal atom, relaxed, undid that and relaxed again, and kept any form that was over 0.04 eV lower with no O–O or metal–metal bond. A wider search can still find lower ones. A sputtered or ALD film isn't made so, and its structure may differ.", "known_errors": "An initial-state shift can have the wrong sign beside a defect: in our first 450 or so defects, r²SCAN's hole added 0.4 to 1.0 eV at a hydroxyl, and took 0.3 to 1.0 eV from a metal with trapped electrons, 0.2 ± 0.1 from a hydride's metal and 0.1 ± 0.2 from an O beside a vacancy. Beside a charged defect that was alone, with no free carriers, the shifts would be roughly 0.2 eV higher for each positive charge and lower for each negative one, which can be 100% of them, and that isn't added. The few drawn atoms leave the zero of the shifts with a hole unsure by about 0.04 eV, or 8% of a shift of 0.5 eV. In five defects' cells, a cutoff of 600 eV or four k-points moved r²SCAN's shifts by at most 0.01 eV, or 2% of their mean size. Between gases, such shifts were within about 5% of those of PySCF with all electrons, though each metal had only two or three gases. No larger cell was tried, and no second code has repeated a film.", "lab_check": "Against hydroxyls' measured O 1s shifts in eight crystalline hydroxides and oxyhydroxides, r²SCAN's were 14% (0.16 eV) off on average, mostly too small, which passes our bar of 25%. LAK's and HSE06's were 12% off. In amorphous InGaZnO₄, ZnGa₂O₄ and ZnAl₂O₄, seven separations of O 1s from a metal's line, less the same in that metal's own oxide, were 92% (0.23 eV) off in r²SCAN, which misses that bar, though the sources themselves scatter by 0.1 to 0.3 eV. The shifts of metal–metal bonds in GaSe and InSe had the right sign and were 33% too small, but are too few for a test. No shift at a vacancy or a hydride was checked.", "series": "XPS shifts: oxygen vacancies in amorphous In–Zn oxide (In:Zn = 1:1)", "cell": {"name": "cell 5, site 97", "atoms_with_no_defect": "In36 Zn36 O90", "side_Å": 12.79, "film's_density_g/cm³": 6.32}, "charge": "0", "metals_about_the_vacant_site_in_the_perfect_film": "In2Zn2", "atoms_within_4_Å_of_the_defect_or_described_below,_by_their_numbers_in_this_cell,_xyz_in_Å": "the vacant site: 0.00 0.00 0.00; In 18: 0.77 -1.30 0.70; In 11: -0.51 1.44 1.36; Zn 47: -1.18 0.22 -1.71; Zn 44: 1.40 1.58 -1.43; O 127: -1.79 1.95 -0.33; O 130: 1.27 2.35 0.33; O 148: 2.30 -0.09 -1.72; O 122: 2.63 -0.38 1.26; O 134: -2.24 0.27 1.92; O 121: -2.24 -2.00 -0.05; O 81: 1.05 -2.70 -0.89; O 133: -0.20 1.70 -2.61; O 88: -0.58 -1.37 -2.74; O 84: 0.87 1.25 3.10; O 160: 0.01 -2.99 1.92; In 23: -2.07 -1.98 2.17; In 0: 2.66 1.67 1.87; In 19: -3.70 -0.26 -0.02; In 21: -1.06 -3.20 -1.56; O 140: -3.11 -0.01 -2.12; In 28: 1.59 -1.92 -2.87", "about_this_form": ["In r²SCAN this form's highest filled level lies 0.3 to 0.7 eV under the conduction edge. "], "atoms": [{"line": "O 1s of atom 127", "is": "the most changed O within 4 Å", "neighbours_(and_how_many_O_each_metal_has)": "Zn at 2.02 Å (5 O), In at 2.17 Å (5 O), In at 2.18 Å (5 O), Zn at 2.29 Å (4 O)", "from_the_defect_Å": 2.66, "in_the_perfect_film": "Zn at 1.92 Å (4 O), In at 2.10 Å (5 O), In at 2.11 Å (6 O)", "moved_from_there_Å": 0.34, "initial-state_shift_in_r²SCAN_eV": 0.21, "of_which_the_change_from_the_perfect_film_eV": 0.57, "shift_with_the_hole_eV": {"r²SCAN": -0.06, "LAK": -0.07, "HSE06": -0.06}}, {"line": "In 3d of atom 18", "is": "a metal with a share of the trapped electrons", "neighbours": "O at 2.13, 2.16 and 2.22 Å; nearest metal In at 3.09 Å", "from_the_defect_Å": 1.66, "in_the_perfect_film": "O at 2.06, 2.08, 2.09 and 2.09 Å; nearest metal Zn at 3.18 Å", "moved_from_there_Å": 0.45, "s_electrons_gained_in_r²SCAN": 0.15, "initial-state_shift_in_r²SCAN_eV": 0.43, "of_which_the_change_from_the_perfect_film_eV": 0.03, "shift_with_the_hole_eV": {"r²SCAN": -0.22, "LAK": -0.27, "HSE06": -0.27}}], "other_atoms_within_4_Å": {"columns": "the atom (and its neighbours), its distance from the defect in Å, its initial-state shift in r²SCAN, and the change in that from the perfect film, in eV", "rows": ["In 11 (5 O, was 6 O) 2.05 0.41 0.48", "Zn 47 (4 O) 2.08 0.73 0.70", "Zn 44 (4 O, was 5 O) 2.55 0.46 0.31", "O 130 (In3Zn) 2.69 0.43 0.24", "O 148 (In3Zn) 2.87 0.05 0.07", "O 122 (In3Zn) 2.94 -0.05 -0.28", "O 134 (In4) 2.96 0.31 0.00", "O 121 (In4) 3.00 -0.13 0.05", "O 81 (In3Zn) 3.03 0.24 -0.10", "O 133 (In2Zn2) 3.12 0.48 0.26", "O 88 (In3Zn) 3.12 0.14 0.06", "O 84 (In4) 3.46 0.05 -0.04", "O 160 (In4) 3.55 0.12 -0.39", "In 23 (6 O) 3.60 -0.08 -0.06", "In 0 (6 O) 3.66 -0.05 -0.02", "In 19 (6 O) 3.71 0.51 0.02", "In 21 (6 O) 3.72 -0.11 0.00", "O 140 (In3Zn) 3.76 0.15 0.01", "In 28 (6 O) 3.80 0.21 -0.03"]}, "initial-state_shifts_in_r²SCAN_of_the_cell's_89_O": {"mean_change_from_the_perfect_film_of_the_12_within_4_Å_eV": 0.04, "greatest_eV": {"here": 0.55, "at_the_same_sites_in_the_perfect_film": 0.54}, "number_over_+0.8_eV": {"here": 0, "at_the_same_sites_in_the_perfect_film": 0}}, "mean_seconds_for_one_hole_on_16_vCPUs,_with_the_last_two_starting_from_r²SCAN's_orbitals": {"the start in PBEsol": 278, "r²SCAN": 678, "LAK": 539, "HSE06": 2186}, "run_times": ["r²SCAN ground state, with core levels and field gradients, in VASP, 2 runs (161 to 162 atoms): 748 to 1,143 s each on 16 vCPUs (AMD EPYC).", "single points with a core hole in r²SCAN, then LAK, then HSE06, in VASP, 2 runs (161 atoms): 2,940 to 4,423 s each on 16 vCPUs (AMD EPYC).", "LAK ground state, with core levels and field gradients, in VASP (161 atoms): 557 s on 16 vCPUs (AMD EPYC).", "HSE06 ground state, with core levels and field gradients, in VASP (161 atoms): 1,738 s on 16 vCPUs (Intel Xeon)."]}